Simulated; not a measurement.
{"material": "amorphous Ho₀.₆Sc₀.₄O₁.₅ on 4H-SiC", "family": "amorphous insulators on GaN and silicon carbide", "design": {"channel": "4H-SiC", "host": "Ho", "guest": "Sc", "share": 0.4, "nitrogen": 0}, "what": "one periodic stack of amorphous Ho₀.₆Sc₀.₄O₁.₅ and 4H-SiC(0001), with two interfaces", "formula": "Ho23Sc15C120H24O69Si120", "method": "Quenched from the melt with the learned potential PET-MAD, and partly relaxed in r²SCAN (our DFT code) with the channel's inner planes held. The barriers use this stack's line-up, HSE06 edges for the channel, and dielectric-dependent PBE0 edges for the vibrating glass. The channel is two mirrored halves, whose backs are capped with hydrogen and face each other across a gap.", "check_against_measurements": {"summary": "Barriers for holes were compared with 18 photoemission values from three groups, mostly of simple oxides on GaN. A change of insulator within one group's values was 0.63 eV off, against 1.03 eV for predicting no change, but among the metal oxides alone it was hardly better than predicting no change. Barriers for electrons failed the same check (1.6 eV off, no better than no change), and oxynitrides, the interface's own dipole and the other properties are unchecked.", "properties": {"barrier for holes": {"bar": "missed, with an error in a change of 0.63 eV, where 0.5 was allowed and predicting no change gives 1.03", "least_change_taken_as_resolved": "0.65 eV"}}, "failed": {"barrier for electrons": "an error in a change of 1.63 eV, against a bar of 0.50 and 1.60 for predicting no change"}}, "known_limit": "Against 12 measured cases on GaN and SiC, ten of this method's conduction edges were within about 0.8 eV, as often high as low. MgO's was about 3 eV too low, and that of an oxide of Al and Ti 1.5 eV too high. So a change in the barrier for electrons between insulators was no better than predicting none. Where our DFT code holds a lanthanide's 4f shell in the core, it uses pslibrary's PAW files with an added f projector. That projector was set by agreement with VASP, so a repeat in VASP isn't wholly independent.", "caveats": ["The learned potential treated Ho as Y. DFT has Ho with its 4f shell in the core, so the edges leave out any 4f levels.", "By our own rule, a cell is partly crystallised if its cations' strongest Bragg peak is over half a perfect crystal's. Glassy ones have 0.15 to 0.4 of it, and some lie between.", "The hybrid's gaps of these glasses can miss those of real films by about 2 eV either way. Silica's is 9.9 eV against a measured 8.9 (Afanas'ev and Stesmans, 2000), and MgO's barriers on GaN are 2.3 eV for holes and 0.1 for electrons, against a measured 1.2 and 2.8 (Supardan and colleagues, 2019)."], "quench_ps": 13.8, "partly_crystallised": false, "strongest_bragg_peak_of_the_cations": 0.389, "barriers_ev": {"electrons": 0.5, "holes": 2.2}, "r2scan_gap_at_one_k_point_ev": 2.926, "largest_force_left_ev_angstrom": 0.076, "structure_from_learned_potential": {"lattice_angstrom": [[9.228, 5.328, 0.0], [-9.228, 5.328, 0.0], [0.0, 0.0, 44.822]], "sites_fractional": [["Si", 0.0064, 0.5033, 0.6134], ["Si", 0.1678, 0.8383, 0.6111], ["Si", 0.9947, 0.0004, 0.6126], ["Si", 0.1633, 0.3306, 0.612], ["Si", 0.3326, 0.6685, 0.6099], ["Si", 0.3329, 0.1699, 0.6113], ["Si", 0.4979, 0.5011, 0.6115], ["Si", 0.6653, 0.8379, 0.6117], ["Si", 0.4974, 0.0013, 0.6108], ["Si", 0.6621, 0.333, 0.612], ["Si", 0.8356, 0.669, 0.6138], ["Si", 0.8278, 0.1703, 0.6123], ["C", 0.1663, 0.6695, 0.5972], ["C", 0.3334, 0.0037, 0.597], ["C", 0.1634, 0.165, 0.5978], ["C", 0.3308, 0.499, 0.5976], ["C", 0.4995, 0.8355, 0.5969], ["C", 0.4996, 0.3362, 0.5972], ["C", 0.6675, 0.6694, 0.5989], ["C", 0.8312, 0.0038, 0.598], ["C", 0.6632, 0.1689, 0.5973], ["C", 0.8342, 0.5006, 0.5998], ["C", 0.9976, 0.8349, 0.5983], ["C", 0.9986, 0.3343, 0.5983], ["Si", 0.1661, 0.6668, 0.5552], ["Si", 0.3333, 0.0008, 0.5551], ["Si", 0.1657, 0.166, 0.5555], ["Si", 0.3327, 0.4994, 0.5553], ["Si", 0.5002, 0.8338, 0.555], ["Si", 0.5001, 0.3338, 0.5552], ["Si", 0.6672, 0.6672, 0.5559], ["Si", 0.8331, 0.0008, 0.5556], ["Si", 0.6661, 0.1673, 0.5552], ["Si", 0.8337, 0.5002, 0.5562], ["Si", 0.9991, 0.8335, 0.5557], ["Si", 0.9997, 0.3335, 0.5558], ["C", 0.1667, 0.5, 0.5413], ["C", 0.3333, 0.8333, 0.5413], ["C", 0.1667, 1.0, 0.5413], ["C", 0.3333, 0.3333, 0.5413], ["C", 0.5, 0.6667, 0.5413], ["C", 0.5, 0.1667, 0.5413], ["C", 0.6667, 0.5, 0.5413], ["C", 0.8333, 0.8333, 0.5413], ["C", 0.6667, 1.0, 0.5413], ["C", 0.8333, 0.3333, 0.5413], ["C", 0.0, 0.6667, 0.5413], ["C", 0.0, 0.1667, 0.5413], ["Si", 0.1667, 0.5, 0.499], ["Si", 0.3333, 0.8333, 0.499], ["Si", 0.1667, 1.0, 0.499], ["Si", 0.3333, 0.3333, 0.499], ["Si", 0.5, 0.6667, 0.499], ["Si", 0.5, 0.1667, 0.499], ["Si", 0.6667, 0.5, 0.499], ["Si", 0.8333, 0.8333, 0.499], ["Si", 0.6667, 1.0, 0.499], ["Si", 0.8333, 0.3333, 0.499], ["Si", 0.0, 0.6667, 0.499], ["Si", 0.0, 0.1667, 0.499], ["C", 0.1667, 0.6667, 0.485], ["C", 0.3333, 0.0, 0.485], ["C", 0.1667, 0.1667, 0.485], ["C", 0.3333, 0.5, 0.485], ["C", 0.5, 0.8333, 0.485], ["C", 0.5, 0.3333, 0.485], ["C", 0.6667, 0.6667, 0.485], ["C", 0.8333, 0.0, 0.485], ["C", 0.6667, 0.1667, 0.485], ["C", 0.8333, 0.5, 0.485], ["C", 0.0, 0.8333, 0.485], ["C", 0.0, 0.3333, 0.485], ["Si", 0.1667, 0.6667, 0.4429], ["Si", 0.3333, 0.0, 0.4429], ["Si", 0.1667, 0.1667, 0.4429], ["Si", 0.3333, 0.5, 0.4429], ["Si", 0.5, 0.8333, 0.4429], ["Si", 0.5, 0.3333, 0.4429], ["Si", 0.6667, 0.6667, 0.4429], ["Si", 0.8333, 0.0, 0.4429], ["Si", 0.6667, 0.1667, 0.4429], ["Si", 0.8333, 0.5, 0.4429], ["Si", 0.0, 0.8333, 0.4429], ["Si", 0.0, 0.3333, 0.4429], ["C", 1.0, 0.5, 0.429], ["C", 0.1667, 0.8333, 0.429], ["C", 0.0, 0.0, 0.429], ["C", 0.1667, 0.3333, 0.429], ["C", 0.3333, 0.6667, 0.429], ["C", 0.3333, 0.1667, 0.429], ["C", 0.5, 0.5, 0.429], ["C", 0.6667, 0.8333, 0.429], ["C", 0.5, 1.0, 0.429], ["C", 0.6667, 0.3333, 0.429], ["C", 0.8333, 0.6667, 0.429], ["C", 0.8333, 0.1667, 0.429], ["Si", 1.0, 0.5, 0.3867], ["Si", 0.1667, 0.8333, 0.3867], ["Si", 0.0, 0.0, 0.3867], ["Si", 0.1667, 0.3333, 0.3867], ["Si", 0.3333, 0.6667, 0.3867], ["Si", 0.3333, 0.1667, 0.3867], ["Si", 0.5, 0.5, 0.3867], ["Si", 0.6667, 0.8333, 0.3867], ["Si", 0.5, 1.0, 0.3867], ["Si", 0.6667, 0.3333, 0.3867], ["Si", 0.8333, 0.6667, 0.3867], ["Si", 0.8333, 0.1667, 0.3867], ["C", 0.1667, 0.6667, 0.3726], ["C", 0.3333, 0.0, 0.3726], ["C", 0.1667, 0.1667, 0.3726], ["C", 0.3333, 0.5, 0.3726], ["C", 0.5, 0.8333, 0.3726], ["C", 0.5, 0.3333, 0.3726], ["C", 0.6667, 0.6667, 0.3726], ["C", 0.8333, 0.0, 0.3726], ["C", 0.6667, 0.1667, 0.3726], ["C", 0.8333, 0.5, 0.3726], ["C", 0.0, 0.8333, 0.3726], ["C", 0.0, 0.3333, 0.3726], ["H", 0.1667, 0.6667, 0.3488], ["H", 0.3333, 0.0, 0.3488], ["H", 0.1667, 0.1667, 0.3488], ["H", 0.3333, 0.5, 0.3488], ["H", 0.5, 0.8333, 0.3488], ["H", 0.5, 0.3333, 0.3488], ["H", 0.6667, 0.6667, 0.3488], ["H", 0.8333, 0.0, 0.3488], ["H", 0.6667, 0.1667, 0.3488], ["H", 0.8333, 0.5, 0.3488], ["H", 0.0, 0.8333, 0.3488], ["H", 0.0, 0.3333, 0.3488], ["Si", 0.0021, 0.4999, 0.9996], ["Si", 0.1683, 0.8329, 0.0002], ["Si", 0.0069, 0.0027, 0.9989], ["Si", 0.1673, 0.3328, 0.9998], ["Si", 0.3337, 0.6662, 0.9998], ["Si", 0.3346, 0.1656, 0.0006], ["Si", 0.5007, 0.5002, 0.0006], ["Si", 0.6625, 0.8296, 0.9988], ["Si", 0.5016, 0.001, 0.0], ["Si", 0.6689, 0.3364, 0.9993], ["Si", 0.8333, 0.668, 0.0005], ["Si", 0.837, 0.1703, 0.9977], ["C", 0.1672, 0.6659, 0.0139], ["C", 0.3344, 0.9993, 0.0143], ["C", 0.1692, 0.1678, 0.0141], ["C", 0.3336, 0.4999, 0.0139], ["C", 0.4997, 0.8335, 0.0138], ["C", 0.5015, 0.3335, 0.014], ["C", 0.6669, 0.6671, 0.0143], ["C", 0.8345, 0.0001, 0.0117], ["C", 0.6696, 0.1688, 0.0128], ["C", 0.8355, 0.5011, 0.0136], ["C", 0.0017, 0.8344, 0.0136], ["C", 0.0009, 0.3337, 0.0135], ["Si", 0.1667, 0.6664, 0.0561], ["Si", 0.3334, 0.9997, 0.0563], ["Si", 0.1669, 0.1668, 0.0562], ["Si", 0.3332, 0.5, 0.0561], ["Si", 0.5, 0.8334, 0.056], ["Si", 0.5003, 0.3333, 0.0562], ["Si", 0.6668, 0.667, 0.0563], ["Si", 0.8335, 0.0001, 0.0551], ["Si", 0.6675, 0.1672, 0.0556], ["Si", 0.8337, 0.5, 0.056], ["Si", 0.0003, 0.8338, 0.056], ["Si", 0.9999, 0.3332, 0.0559], ["C", 0.1667, 0.5, 0.0701], ["C", 0.3333, 0.8333, 0.0701], ["C", 0.1667, 1.0, 0.0701], ["C", 0.3333, 0.3333, 0.0701], ["C", 0.5, 0.6667, 0.0701], ["C", 0.5, 0.1667, 0.0701], ["C", 0.6667, 0.5, 0.0701], ["C", 0.8333, 0.8333, 0.0701], ["C", 0.6667, 1.0, 0.0701], ["C", 0.8333, 0.3333, 0.0701], ["C", 0.0, 0.6667, 0.0701], ["C", 0.0, 0.1667, 0.0701], ["Si", 0.1667, 0.5, 0.1123], ["Si", 0.3333, 0.8333, 0.1123], ["Si", 0.1667, 1.0, 0.1123], ["Si", 0.3333, 0.3333, 0.1123], ["Si", 0.5, 0.6667, 0.1123], ["Si", 0.5, 0.1667, 0.1123], ["Si", 0.6667, 0.5, 0.1123], ["Si", 0.8333, 0.8333, 0.1123], ["Si", 0.6667, 1.0, 0.1123], ["Si", 0.8333, 0.3333, 0.1123], ["Si", 0.0, 0.6667, 0.1123], ["Si", 0.0, 0.1667, 0.1123], ["C", 0.1667, 0.6667, 0.1264], ["C", 0.3333, 0.0, 0.1264], ["C", 0.1667, 0.1667, 0.1264], ["C", 0.3333, 0.5, 0.1264], ["C", 0.5, 0.8333, 0.1264], ["C", 0.5, 0.3333, 0.1264], ["C", 0.6667, 0.6667, 0.1264], ["C", 0.8333, 0.0, 0.1264], ["C", 0.6667, 0.1667, 0.1264], ["C", 0.8333, 0.5, 0.1264], ["C", 0.0, 0.8333, 0.1264], ["C", 0.0, 0.3333, 0.1264], ["Si", 0.1667, 0.6667, 0.1685], ["Si", 0.3333, 0.0, 0.1685], ["Si", 0.1667, 0.1667, 0.1685], ["Si", 0.3333, 0.5, 0.1685], ["Si", 0.5, 0.8333, 0.1685], ["Si", 0.5, 0.3333, 0.1685], ["Si", 0.6667, 0.6667, 0.1685], ["Si", 0.8333, 0.0, 0.1685], ["Si", 0.6667, 0.1667, 0.1685], ["Si", 0.8333, 0.5, 0.1685], ["Si", 0.0, 0.8333, 0.1685], ["Si", 0.0, 0.3333, 0.1685], ["C", 1.0, 0.5, 0.1824], ["C", 0.1667, 0.8333, 0.1824], ["C", 0.0, 0.0, 0.1824], ["C", 0.1667, 0.3333, 0.1824], ["C", 0.3333, 0.6667, 0.1824], ["C", 0.3333, 0.1667, 0.1824], ["C", 0.5, 0.5, 0.1824], ["C", 0.6667, 0.8333, 0.1824], ["C", 0.5, 1.0, 0.1824], ["C", 0.6667, 0.3333, 0.1824], ["C", 0.8333, 0.6667, 0.1824], ["C", 0.8333, 0.1667, 0.1824], ["Si", 1.0, 0.5, 0.2247], ["Si", 0.1667, 0.8333, 0.2247], ["Si", 0.0, 0.0, 0.2247], ["Si", 0.1667, 0.3333, 0.2247], ["Si", 0.3333, 0.6667, 0.2247], ["Si", 0.3333, 0.1667, 0.2247], ["Si", 0.5, 0.5, 0.2247], ["Si", 0.6667, 0.8333, 0.2247], ["Si", 0.5, 1.0, 0.2247], ["Si", 0.6667, 0.3333, 0.2247], ["Si", 0.8333, 0.6667, 0.2247], ["Si", 0.8333, 0.1667, 0.2247], ["C", 0.1667, 0.6667, 0.2388], ["C", 0.3333, 0.0, 0.2388], ["C", 0.1667, 0.1667, 0.2388], ["C", 0.3333, 0.5, 0.2388], ["C", 0.5, 0.8333, 0.2388], ["C", 0.5, 0.3333, 0.2388], ["C", 0.6667, 0.6667, 0.2388], ["C", 0.8333, 0.0, 0.2388], ["C", 0.6667, 0.1667, 0.2388], ["C", 0.8333, 0.5, 0.2388], ["C", 0.0, 0.8333, 0.2388], ["C", 0.0, 0.3333, 0.2388], ["H", 0.1667, 0.6667, 0.2626], ["H", 0.3333, 0.0, 0.2626], ["H", 0.1667, 0.1667, 0.2626], ["H", 0.3333, 0.5, 0.2626], ["H", 0.5, 0.8333, 0.2626], ["H", 0.5, 0.3333, 0.2626], ["H", 0.6667, 0.6667, 0.2626], ["H", 0.8333, 0.0, 0.2626], ["H", 0.6667, 0.1667, 0.2626], ["H", 0.8333, 0.5, 0.2626], ["H", 0.0, 0.8333, 0.2626], ["H", 0.0, 0.3333, 0.2626], ["O", 0.0044, 0.5004, 0.9622], ["Sc", 0.4832, 0.3416, 0.6787], ["O", 0.6499, 0.8194, 0.9624], ["O", 0.5331, 0.8302, 0.7917], ["O", 0.6898, 0.5265, 0.7954], ["O", 0.2609, 0.8294, 0.7638], ["O", 0.3357, 0.6674, 0.9631], ["Sc", 0.7637, 1.0, 0.8104], ["Ho", 0.5773, 0.2705, 0.8101], ["O", 0.6489, 0.3256, 0.6498], ["Sc", 0.9646, 0.0552, 0.8686], ["Sc", 0.3575, 0.843, 0.8034], ["Ho", 0.8248, 0.2843, 0.8574], ["O", 0.1632, 0.3293, 0.9633], ["O", 0.8357, 0.8895, 0.8943], ["O", 0.4, 0.0314, 0.9055], ["O", 0.6582, 0.4935, 0.7018], ["O", 0.1855, 0.4989, 0.729], ["O", 0.9439, 0.4828, 0.764], ["O", 0.84, 0.6673, 0.6511], ["O", 0.2184, 0.1782, 0.7627], ["Ho", 0.7824, 0.2359, 0.7538], ["O", 0.5613, 0.1897, 0.7634], ["Sc", 0.3036, 0.4153, 0.7458], ["O", 0.3356, 0.1594, 0.964], ["O", 0.4355, 0.5612, 0.8527], ["O", 0.387, 0.0209, 0.8243], ["Sc", 0.429, 0.5919, 0.9325], ["Ho", 0.2372, 0.5011, 0.6809], ["O", 0.4156, 0.3336, 0.8211], ["Ho", 0.845, 0.4765, 0.6788], ["O", 0.2494, 0.4433, 0.7884], ["Sc", 0.0926, 0.8081, 0.6861], ["O", 0.8501, 0.1804, 0.9607], ["O", 0.024, 0.5088, 0.6501], ["O", 0.9138, 0.7894, 0.7686], ["O", 0.5855, 0.597, 0.9046], ["Ho", 0.6212, 0.7741, 0.873], ["Sc", 0.1239, 0.6442, 0.7388], ["Ho", 0.1866, 0.2375, 0.8118], ["Ho", 0.8814, 0.7368, 0.8152], ["O", 0.1747, 0.8511, 0.6468], ["O", 0.8071, 0.1717, 0.6485], ["O", 0.257, 0.4303, 0.911], ["O", 0.7924, 0.0298, 0.7631], ["O", 0.0232, 0.0118, 0.9622], ["O", 0.6651, 0.3431, 0.9624], ["O", 0.6008, 0.9791, 0.7038], ["Sc", 0.6112, 0.15, 0.6801], ["O", 0.7743, 0.8326, 0.7153], ["O", 0.7676, 0.046, 0.8564], ["Ho", 0.5073, 0.5815, 0.8047], ["O", 0.5057, 0.5062, 0.9641], ["O", 0.916, 0.5182, 0.8364], ["O", 0.324, 0.3578, 0.7015], ["Ho", 0.3416, 0.8373, 0.931], ["Sc", 0.0235, 0.3507, 0.9317], ["Ho", 0.3413, 0.0648, 0.7432], ["Sc", 0.9967, 0.6632, 0.9396], ["O", 0.6643, 0.8452, 0.6486], ["O", 0.4976, 0.0065, 0.9634], ["O", 0.1606, 0.3234, 0.6486], ["O", 0.9701, 0.0331, 0.8186], ["Sc", 0.6626, 0.511, 0.9343], ["O", 0.2136, 0.1519, 0.8734], ["O", 0.7052, 0.7741, 0.8273], ["Ho", 0.9779, 0.9986, 0.7463], ["O", 0.7834, 0.2835, 0.7055], ["O", 0.1658, 0.8226, 0.9636], ["O", 0.4957, 0.9983, 0.6474], ["O", 0.3351, 0.6705, 0.6462], ["O", 0.9981, 0.1699, 0.9097], ["Ho", 0.1632, 0.1472, 0.6797], ["O", 0.1445, 0.7428, 0.9029], ["O", 0.983, 0.002, 0.6496], ["O", 0.8319, 0.663, 0.9637], ["Ho", 0.6538, 0.6756, 0.6787], ["O", 0.7865, 0.2254, 0.8074], ["Sc", 0.9748, 0.6283, 0.8748], ["Ho", 0.8379, 0.9804, 0.9378], ["O", 0.1372, 0.9754, 0.7126], ["O", 0.9999, 0.1455, 0.7093], ["Ho", 0.2314, 0.5387, 0.8706], ["O", 0.4977, 0.4988, 0.6483], ["Ho", 0.7589, 0.5869, 0.7479], ["Sc", 0.5007, 0.1739, 0.9384], ["O", 0.076, 0.3394, 0.841], ["O", 0.9594, 0.6413, 0.7135], ["Ho", 0.2577, 0.9716, 0.8659], ["O", 0.4641, 0.6836, 0.6989], ["O", 0.627, 0.3072, 0.8583], ["O", 0.8394, 0.5761, 0.9087], ["O", 0.427, 0.7359, 0.9009], ["Ho", 0.8188, 0.03, 0.6812], ["Ho", 0.0552, 0.4781, 0.8059], ["Ho", 0.2205, 0.2125, 0.9278], ["O", 0.2439, 0.7642, 0.7011], ["Ho", 0.5856, 0.8181, 0.7414], ["O", 0.5191, 0.5817, 0.7541], ["Ho", 0.469, 0.3799, 0.8707], ["Sc", 0.4267, 0.8283, 0.6772], ["O", 0.9945, 0.4374, 0.8934], ["O", 0.0297, 0.8198, 0.8539], ["O", 0.4527, 0.1626, 0.7011], ["O", 0.3389, 0.1851, 0.6475], ["O", 0.4716, 0.3204, 0.917], ["O", 0.2292, 0.6745, 0.8301]]}, "structure_after_r2scan": {"lattice_angstrom": [[9.228, 5.328, 0.0], [-9.228, 5.328, 0.0], [0.0, 0.0, 44.822]], "sites_fractional": [["Si", 0.0061, 0.5026, 0.6132], ["Si", 0.1674, 0.838, 0.6113], ["Si", 0.9948, 0.9987, 0.6124], ["Si", 0.1632, 0.3283, 0.6125], ["Si", 0.3321, 0.666, 0.61], ["Si", 0.3335, 0.1685, 0.6111], ["Si", 0.4973, 0.4996, 0.6119], ["Si", 0.6652, 0.8362, 0.6118], ["Si", 0.497, 0.9988, 0.611], ["Si", 0.6625, 0.3307, 0.612], ["Si", 0.8357, 0.6661, 0.6134], ["Si", 0.8285, 0.1691, 0.6122], ["C", 0.1667, 0.6693, 0.5975], ["C", 0.3337, 0.0024, 0.5971], ["C", 0.1637, 0.1635, 0.5979], ["C", 0.3304, 0.4971, 0.5977], ["C", 0.4992, 0.8334, 0.5971], ["C", 0.5002, 0.3355, 0.5975], ["C", 0.6673, 0.6678, 0.5992], ["C", 0.8311, 0.0023, 0.5981], ["C", 0.6631, 0.1666, 0.5974], ["C", 0.8338, 0.4983, 0.5994], ["C", 0.9973, 0.8333, 0.5982], ["C", 0.9991, 0.3332, 0.5985], ["Si", 0.1663, 0.6669, 0.5554], ["Si", 0.3334, 0.0005, 0.5552], ["Si", 0.1657, 0.1657, 0.5556], ["Si", 0.3325, 0.4988, 0.5555], ["Si", 0.5001, 0.8335, 0.5551], ["Si", 0.5002, 0.3338, 0.5553], ["Si", 0.667, 0.6669, 0.556], ["Si", 0.8331, 0.0005, 0.5556], ["Si", 0.666, 0.1668, 0.5553], ["Si", 0.8335, 0.4995, 0.5561], ["Si", 0.9991, 0.8332, 0.5557], ["Si", 0.9999, 0.3333, 0.5559], ["C", 0.1667, 0.5, 0.5413], ["C", 0.3333, 0.8333, 0.5413], ["C", 0.1667, 1.0, 0.5413], ["C", 0.3333, 0.3333, 0.5413], ["C", 0.5, 0.6667, 0.5413], ["C", 0.5, 0.1667, 0.5413], ["C", 0.6667, 0.5, 0.5413], ["C", 0.8333, 0.8333, 0.5413], ["C", 0.6667, 1.0, 0.5413], ["C", 0.8333, 0.3333, 0.5413], ["C", 0.0, 0.6667, 0.5413], ["C", 0.0, 0.1667, 0.5413], ["Si", 0.1667, 0.5, 0.499], ["Si", 0.3333, 0.8333, 0.499], ["Si", 0.1667, 1.0, 0.499], ["Si", 0.3333, 0.3333, 0.499], ["Si", 0.5, 0.6667, 0.499], ["Si", 0.5, 0.1667, 0.499], ["Si", 0.6667, 0.5, 0.499], ["Si", 0.8333, 0.8333, 0.499], ["Si", 0.6667, 1.0, 0.499], ["Si", 0.8333, 0.3333, 0.499], ["Si", 0.0, 0.6667, 0.499], ["Si", 0.0, 0.1667, 0.499], ["C", 0.1667, 0.6667, 0.485], ["C", 0.3333, 0.0, 0.485], ["C", 0.1667, 0.1667, 0.485], ["C", 0.3333, 0.5, 0.485], ["C", 0.5, 0.8333, 0.485], ["C", 0.5, 0.3333, 0.485], ["C", 0.6667, 0.6667, 0.485], ["C", 0.8333, 0.0, 0.485], ["C", 0.6667, 0.1667, 0.485], ["C", 0.8333, 0.5, 0.485], ["C", 0.0, 0.8333, 0.485], ["C", 0.0, 0.3333, 0.485], ["Si", 0.1667, 0.6667, 0.4429], ["Si", 0.3333, 0.0, 0.4429], ["Si", 0.1667, 0.1667, 0.4429], ["Si", 0.3333, 0.5, 0.4429], ["Si", 0.5, 0.8333, 0.4429], ["Si", 0.5, 0.3333, 0.4429], ["Si", 0.6667, 0.6667, 0.4429], ["Si", 0.8333, 0.0, 0.4429], ["Si", 0.6667, 0.1667, 0.4429], ["Si", 0.8333, 0.5, 0.4429], ["Si", 0.0, 0.8333, 0.4429], ["Si", 0.0, 0.3333, 0.4429], ["C", 1.0, 0.5, 0.429], ["C", 0.1667, 0.8333, 0.429], ["C", 0.0, 0.0, 0.429], ["C", 0.1667, 0.3333, 0.429], ["C", 0.3333, 0.6667, 0.429], ["C", 0.3333, 0.1667, 0.429], ["C", 0.5, 0.5, 0.429], ["C", 0.6667, 0.8333, 0.429], ["C", 0.5, 1.0, 0.429], ["C", 0.6667, 0.3333, 0.429], ["C", 0.8333, 0.6667, 0.429], ["C", 0.8333, 0.1667, 0.429], ["Si", 1.0, 0.5, 0.3867], ["Si", 0.1667, 0.8333, 0.3867], ["Si", 0.0, 0.0, 0.3867], ["Si", 0.1667, 0.3333, 0.3867], ["Si", 0.3333, 0.6667, 0.3867], ["Si", 0.3333, 0.1667, 0.3867], ["Si", 0.5, 0.5, 0.3867], ["Si", 0.6667, 0.8333, 0.3867], ["Si", 0.5, 1.0, 0.3867], ["Si", 0.6667, 0.3333, 0.3867], ["Si", 0.8333, 0.6667, 0.3867], ["Si", 0.8333, 0.1667, 0.3867], ["C", 0.1667, 0.6667, 0.3726], ["C", 0.3333, 0.0, 0.3726], ["C", 0.1667, 0.1667, 0.3726], ["C", 0.3333, 0.5, 0.3726], ["C", 0.5, 0.8333, 0.3726], ["C", 0.5, 0.3333, 0.3726], ["C", 0.6667, 0.6667, 0.3726], ["C", 0.8333, 0.0, 0.3726], ["C", 0.6667, 0.1667, 0.3726], ["C", 0.8333, 0.5, 0.3726], ["C", 0.0, 0.8333, 0.3726], ["C", 0.0, 0.3333, 0.3726], ["H", 0.1667, 0.6667, 0.3488], ["H", 0.3333, 0.0, 0.3488], ["H", 0.1667, 0.1667, 0.3488], ["H", 0.3333, 0.5, 0.3488], ["H", 0.5, 0.8333, 0.3488], ["H", 0.5, 0.3333, 0.3488], ["H", 0.6667, 0.6667, 0.3488], ["H", 0.8333, 0.0, 0.3488], ["H", 0.6667, 0.1667, 0.3488], ["H", 0.8333, 0.5, 0.3488], ["H", 0.0, 0.8333, 0.3488], ["H", 0.0, 0.3333, 0.3488], ["Si", 0.0019, 0.4982, 0.9995], ["Si", 0.1689, 0.8317, 0.0], ["Si", 0.0064, 0.0006, 0.9987], ["Si", 0.1673, 0.3309, 0.9998], ["Si", 0.3339, 0.6649, 0.9996], ["Si", 0.3337, 0.1642, 0.0007], ["Si", 0.5008, 0.4988, 0.0005], ["Si", 0.6629, 0.8286, 0.9984], ["Si", 0.5009, 0.9989, 0.9998], ["Si", 0.6679, 0.3339, 0.9992], ["Si", 0.833, 0.6662, 0.0005], ["Si", 0.8367, 0.1682, 0.9973], ["C", 0.1674, 0.6645, 0.0137], ["C", 0.3343, 0.9983, 0.0141], ["C", 0.1684, 0.1661, 0.0141], ["C", 0.3336, 0.4985, 0.0136], ["C", 0.5, 0.8323, 0.0135], ["C", 0.5011, 0.3321, 0.0139], ["C", 0.667, 0.666, 0.014], ["C", 0.8346, 0.9988, 0.0115], ["C", 0.6694, 0.1669, 0.0125], ["C", 0.835, 0.4992, 0.0134], ["C", 0.0018, 0.8328, 0.0134], ["C", 0.0008, 0.3322, 0.0133], ["Si", 0.1667, 0.6661, 0.056], ["Si", 0.3333, 0.9994, 0.0562], ["Si", 0.1668, 0.1665, 0.0561], ["Si", 0.3332, 0.4997, 0.056], ["Si", 0.5, 0.8331, 0.0558], ["Si", 0.5002, 0.3331, 0.0561], ["Si", 0.6667, 0.6668, 0.0561], ["Si", 0.8334, 0.9998, 0.055], ["Si", 0.6675, 0.1668, 0.0554], ["Si", 0.8335, 0.4996, 0.0559], ["Si", 0.0003, 0.8335, 0.0559], ["Si", 0.9998, 0.333, 0.0557], ["C", 0.1667, 0.5, 0.0701], ["C", 0.3333, 0.8333, 0.0701], ["C", 0.1667, 1.0, 0.0701], ["C", 0.3333, 0.3333, 0.0701], ["C", 0.5, 0.6667, 0.0701], ["C", 0.5, 0.1667, 0.0701], ["C", 0.6667, 0.5, 0.0701], ["C", 0.8333, 0.8333, 0.0701], ["C", 0.6667, 1.0, 0.0701], ["C", 0.8333, 0.3333, 0.0701], ["C", 0.0, 0.6667, 0.0701], ["C", 0.0, 0.1667, 0.0701], ["Si", 0.1667, 0.5, 0.1123], ["Si", 0.3333, 0.8333, 0.1123], ["Si", 0.1667, 1.0, 0.1123], ["Si", 0.3333, 0.3333, 0.1123], ["Si", 0.5, 0.6667, 0.1123], ["Si", 0.5, 0.1667, 0.1123], ["Si", 0.6667, 0.5, 0.1123], ["Si", 0.8333, 0.8333, 0.1123], ["Si", 0.6667, 1.0, 0.1123], ["Si", 0.8333, 0.3333, 0.1123], ["Si", 0.0, 0.6667, 0.1123], ["Si", 0.0, 0.1667, 0.1123], ["C", 0.1667, 0.6667, 0.1264], ["C", 0.3333, 0.0, 0.1264], ["C", 0.1667, 0.1667, 0.1264], ["C", 0.3333, 0.5, 0.1264], ["C", 0.5, 0.8333, 0.1264], ["C", 0.5, 0.3333, 0.1264], ["C", 0.6667, 0.6667, 0.1264], ["C", 0.8333, 0.0, 0.1264], ["C", 0.6667, 0.1667, 0.1264], ["C", 0.8333, 0.5, 0.1264], ["C", 0.0, 0.8333, 0.1264], ["C", 0.0, 0.3333, 0.1264], ["Si", 0.1667, 0.6667, 0.1685], ["Si", 0.3333, 0.0, 0.1685], ["Si", 0.1667, 0.1667, 0.1685], ["Si", 0.3333, 0.5, 0.1685], ["Si", 0.5, 0.8333, 0.1685], ["Si", 0.5, 0.3333, 0.1685], ["Si", 0.6667, 0.6667, 0.1685], ["Si", 0.8333, 0.0, 0.1685], ["Si", 0.6667, 0.1667, 0.1685], ["Si", 0.8333, 0.5, 0.1685], ["Si", 0.0, 0.8333, 0.1685], ["Si", 0.0, 0.3333, 0.1685], ["C", 1.0, 0.5, 0.1824], ["C", 0.1667, 0.8333, 0.1824], ["C", 0.0, 0.0, 0.1824], ["C", 0.1667, 0.3333, 0.1824], ["C", 0.3333, 0.6667, 0.1824], ["C", 0.3333, 0.1667, 0.1824], ["C", 0.5, 0.5, 0.1824], ["C", 0.6667, 0.8333, 0.1824], ["C", 0.5, 1.0, 0.1824], ["C", 0.6667, 0.3333, 0.1824], ["C", 0.8333, 0.6667, 0.1824], ["C", 0.8333, 0.1667, 0.1824], ["Si", 1.0, 0.5, 0.2247], ["Si", 0.1667, 0.8333, 0.2247], ["Si", 0.0, 0.0, 0.2247], ["Si", 0.1667, 0.3333, 0.2247], ["Si", 0.3333, 0.6667, 0.2247], ["Si", 0.3333, 0.1667, 0.2247], ["Si", 0.5, 0.5, 0.2247], ["Si", 0.6667, 0.8333, 0.2247], ["Si", 0.5, 1.0, 0.2247], ["Si", 0.6667, 0.3333, 0.2247], ["Si", 0.8333, 0.6667, 0.2247], ["Si", 0.8333, 0.1667, 0.2247], ["C", 0.1667, 0.6667, 0.2388], ["C", 0.3333, 0.0, 0.2388], ["C", 0.1667, 0.1667, 0.2388], ["C", 0.3333, 0.5, 0.2388], ["C", 0.5, 0.8333, 0.2388], ["C", 0.5, 0.3333, 0.2388], ["C", 0.6667, 0.6667, 0.2388], ["C", 0.8333, 0.0, 0.2388], ["C", 0.6667, 0.1667, 0.2388], ["C", 0.8333, 0.5, 0.2388], ["C", 0.0, 0.8333, 0.2388], ["C", 0.0, 0.3333, 0.2388], ["H", 0.1667, 0.6667, 0.2626], ["H", 0.3333, 0.0, 0.2626], ["H", 0.1667, 0.1667, 0.2626], ["H", 0.3333, 0.5, 0.2626], ["H", 0.5, 0.8333, 0.2626], ["H", 0.5, 0.3333, 0.2626], ["H", 0.6667, 0.6667, 0.2626], ["H", 0.8333, 0.0, 0.2626], ["H", 0.6667, 0.1667, 0.2626], ["H", 0.8333, 0.5, 0.2626], ["H", 0.0, 0.8333, 0.2626], ["H", 0.0, 0.3333, 0.2626], ["O", 0.0044, 0.4984, 0.9619], ["Sc", 0.4859, 0.3361, 0.6782], ["O", 0.6526, 0.8193, 0.9619], ["O", 0.5565, 0.8307, 0.7936], ["O", 0.6925, 0.5014, 0.7914], ["O", 0.2765, 0.817, 0.7633], ["O", 0.3364, 0.6649, 0.9628], ["Sc", 0.7736, 0.0066, 0.8091], ["Ho", 0.582, 0.2567, 0.809], ["O", 0.6507, 0.321, 0.6499], ["Sc", 0.9675, 0.0518, 0.8677], ["Sc", 0.3745, 0.8394, 0.8032], ["Ho", 0.8336, 0.2795, 0.856], ["O", 0.1632, 0.3248, 0.9632], ["O", 0.84, 0.8865, 0.894], ["O", 0.3948, 0.0254, 0.9054], ["O", 0.6616, 0.4904, 0.7008], ["O", 0.2009, 0.4908, 0.7283], ["O", 0.9688, 0.4649, 0.7643], ["O", 0.8387, 0.6597, 0.6506], ["O", 0.2242, 0.1626, 0.7637], ["Ho", 0.7918, 0.2314, 0.7536], ["O", 0.5649, 0.1672, 0.7634], ["Sc", 0.3127, 0.407, 0.7459], ["O", 0.3333, 0.1585, 0.9639], ["O", 0.4343, 0.5442, 0.8527], ["O", 0.3948, 0.0144, 0.8243], ["Sc", 0.4339, 0.5929, 0.9327], ["Ho", 0.2564, 0.4954, 0.6808], ["O", 0.4273, 0.3258, 0.8206], ["Ho", 0.8459, 0.4692, 0.6788], ["O", 0.2587, 0.4297, 0.7887], ["Sc", 0.104, 0.7949, 0.6868], ["O", 0.8509, 0.1764, 0.9602], ["O", 0.0216, 0.5101, 0.6498], ["O", 0.9187, 0.7809, 0.7702], ["O", 0.5883, 0.5919, 0.9046], ["Ho", 0.6275, 0.7606, 0.8724], ["Sc", 0.1314, 0.6293, 0.7387], ["Ho", 0.1956, 0.2278, 0.8129], ["Ho", 0.8835, 0.6961, 0.8146], ["O", 0.1724, 0.856, 0.6471], ["O", 0.8098, 0.1698, 0.6487], ["O", 0.2582, 0.429, 0.9119], ["O", 0.8041, 0.0288, 0.7618], ["O", 0.0217, 0.0083, 0.9619], ["O", 0.6618, 0.3375, 0.9622], ["O", 0.6108, 0.9733, 0.7037], ["Sc", 0.6127, 0.1435, 0.6807], ["O", 0.7772, 0.811, 0.7181], ["O", 0.7711, 0.04, 0.8555], ["Ho", 0.5178, 0.5625, 0.8053], ["O", 0.5059, 0.503, 0.9639], ["O", 0.9278, 0.5107, 0.8352], ["O", 0.3258, 0.3439, 0.7018], ["Ho", 0.3423, 0.8326, 0.9307], ["Sc", 0.0258, 0.348, 0.9318], ["Ho", 0.3456, 0.0529, 0.7434], ["Sc", 0.998, 0.663, 0.9402], ["O", 0.6635, 0.8429, 0.649], ["O", 0.4952, 0.0024, 0.963], ["O", 0.162, 0.3171, 0.6491], ["O", 0.9745, 0.0372, 0.8188], ["Sc", 0.664, 0.5063, 0.9347], ["O", 0.22, 0.147, 0.8703], ["O", 0.7108, 0.7252, 0.8307], ["Ho", 0.9864, 0.9889, 0.7466], ["O", 0.7858, 0.2779, 0.7056], ["O", 0.1689, 0.8212, 0.9633], ["O", 0.4964, 0.9933, 0.6478], ["O", 0.3366, 0.6645, 0.6463], ["O", 0.0024, 0.1671, 0.9092], ["Ho", 0.1662, 0.1319, 0.6796], ["O", 0.1457, 0.7347, 0.9034], ["O", 0.9822, 0.0003, 0.6495], ["O", 0.8315, 0.6604, 0.9636], ["Ho", 0.6653, 0.6743, 0.6775], ["O", 0.7895, 0.2146, 0.807], ["Sc", 0.978, 0.6173, 0.8754], ["Ho", 0.8406, 0.979, 0.9373], ["O", 0.142, 0.9623, 0.713], ["O", 0.0039, 0.1301, 0.7091], ["Ho", 0.2402, 0.5339, 0.871], ["O", 0.4962, 0.4978, 0.6491], ["Ho", 0.757, 0.5957, 0.7455], ["Sc", 0.4958, 0.1681, 0.9387], ["O", 0.0833, 0.3326, 0.8411], ["O", 0.9637, 0.6291, 0.7142], ["Ho", 0.2594, 0.9628, 0.8649], ["O", 0.4779, 0.6778, 0.6989], ["O", 0.6383, 0.304, 0.8571], ["O", 0.8415, 0.5695, 0.909], ["O", 0.43, 0.7312, 0.8999], ["Ho", 0.8263, 0.0315, 0.6801], ["Ho", 0.0771, 0.4741, 0.8063], ["Ho", 0.2227, 0.2137, 0.928], ["O", 0.2536, 0.7499, 0.7004], ["Ho", 0.5954, 0.8143, 0.7415], ["O", 0.528, 0.5804, 0.7548], ["Ho", 0.4755, 0.3685, 0.87], ["Sc", 0.4411, 0.8213, 0.6766], ["O", 0.9988, 0.4316, 0.8921], ["O", 0.0379, 0.805, 0.8522], ["O", 0.4537, 0.1556, 0.7015], ["O", 0.3417, 0.1832, 0.6474], ["O", 0.468, 0.3143, 0.9165], ["O", 0.2467, 0.6695, 0.8294]]}, "definitions": "The barrier for holes is the channel's valence edge less the insulator's, and that for electrons is the insulator's conduction edge less the channel's. By our own rule, the glass's valence edge passes over one filled level for every 20 anions, which in oxides usually puts it 0.2 to 0.7 eV under the highest, and with nitrogen can put it further. Its conduction edge passes over up to as many empty levels that are spread over fewer than ten atoms.", "run_times": ["r²SCAN and HSE06 on the channel's crystal in our DFT code (8 atoms): 8 s on 16 vCPUs (Intel Xeon).", "melt, quench and vibrations of the glass with PET-MAD, 6 runs (100 atoms): 1,710 to 2,036 s each on 4 vCPUs (AMD EPYC).", "r²SCAN relaxation of the glass in our DFT code, 6 runs (100 atoms): 147 to 915 s each on 16 vCPUs (AMD EPYC, Intel Xeon).", "levels of the glass in our DFT code, once with HSE06 and twice with dielectric-dependent PBE0, 6 runs (100 atoms): 235 to 449 s each on 16 vCPUs (AMD EPYC, Intel Xeon).", "melt and quench of the insulator on the channel with PET-MAD, 10 runs (275 atoms): 634 to 1,998 s each on 16 vCPUs (AMD EPYC, Intel Xeon).", "r²SCAN relaxation of the stack in our DFT code, 10 runs (371 atoms): 213 to 858 s each on 16 vCPUs (AMD EPYC, Intel Xeon)."]}